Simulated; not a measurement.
{"series": "W adatoms on Pt(111), with a quarter monolayer of an adsorbate", "what_changes": "the adsorbate", "about": "These values are gathered from the members' own records, and the series may have further members that aren't given here. A pair of members is compared in the methods that have both. The methods disagree on it if two put it in opposite orders, each by more than any stated margin, and it's otherwise too close to tell if one is within that margin. Signs are counted likewise. A percentage is null where the mean size is within the margin. Agreement between methods doesn't show that they're right.", "quantities": [{"quantity": "barrier for hopping, in the easiest direction, in eV", "methods_and_checks": [{"for": ["none"], "about": "Plane-wave PAW in the DFT code. Sites and paths were searched on a learned potential that was corrected to each member's first method, and were converged in every semilocal one, while any hybrid's values are single points. A barrier for hopping is the highest saddle on the lowest route that was found from the adatom's lowest site to a copy of it, less that site's energy. On flat faces, mostly of metals, r²SCAN+rVV10's barriers have a median error of 26% against 87 measurements, which misses our mark of 20%."}, {"for": ["C", "S", "I"], "about": "Plane-wave PAW in the DFT code. Sites and paths were searched on a learned potential that was corrected to each member's first method, and were converged in every semilocal one, while any hybrid's values are single points. A barrier for hopping is the highest saddle on the lowest route that was found from the adatom's lowest site to a copy of it, less that site's energy. On flat faces, mostly of metals, r²SCAN+rVV10's barriers have a median error of 26% against 87 measurements, which misses our mark of 20%. No strained, capped, alloyed or partly covered metal was among them."}], "members": [{"member": "none", "note": "Its own record lists a doubt.", "r²SCAN+rVV10": 0.42, "PBEsol": 0.42, "RPBE": 0.381}, {"member": "C", "note": "Its own record lists a doubt.", "r²SCAN+rVV10": 1.339, "PBEsol": 1.594, "RPBE": 1.347}, {"member": "S", "note": "Its own record lists a doubt.", "r²SCAN+rVV10": 0.9, "PBEsol": 0.826, "RPBE": 0.707}, {"member": "I", "note": "Its own record lists a doubt.", "PBEsol": 0.327, "r²SCAN+rVV10": 0.33}], "agreement": {"margin": 0.02, "all methods": {"on_each_member's_sign": {"agree": 4, "disagree": 0}, "on_each_pair's_order": {"agree": 6, "disagree": 0}}, "PBEsol against r²SCAN+rVV10": {"on_each_member's_sign": {"agree": 4, "disagree": 0}, "on_each_pair's_order": {"agree": 6, "disagree": 0}, "mean_difference": 0.0445, "mean_absolute_difference_as_percent_of_the_mean_size": 11.1, "mean_absolute_difference_in_changes_between_members_as_percent_of_their_mean_size": 28.2}, "RPBE against r²SCAN+rVV10": {"on_each_member's_sign": {"agree": 3, "disagree": 0}, "on_each_pair's_order": {"agree": 3, "disagree": 0}, "mean_difference": -0.0747, "mean_absolute_difference_as_percent_of_the_mean_size": 9.0, "mean_absolute_difference_in_changes_between_members_as_percent_of_their_mean_size": 21.9}}}, {"quantity": "adsorption energy, in eV", "methods_and_checks": ["Plane-wave PAW in the DFT code. Sites and paths were searched on a learned potential that was corrected to each member's first method, and were converged in every semilocal one, while any hybrid's values are single points. An adsorption energy is from the clean slab and the free atom, and is negative where the atom binds. Against 26 measured adsorption energies of metal atoms, nearly all on metals, r²SCAN+rVV10's median error is 26% (0.53 eV; always guessing the measured median gives 15%), and it binds too strongly in 21. That misses our mark of 10%."], "members": [{"member": "none", "note": "Its own record lists a doubt.", "r²SCAN+rVV10": -6.372, "PBEsol": -7.061, "RPBE": -5.894}, {"member": "C", "note": "Its own record lists a doubt.", "r²SCAN+rVV10": -6.209, "PBEsol": -7.072, "RPBE": -5.669}, {"member": "N", "note": "Its own record lists a doubt, and the adatom is only metastable on the surface. A rearranged structure has an adsorption energy of -8.01 eV in r²SCAN+rVV10.", "r²SCAN+rVV10": -6.978, "PBEsol": -7.534, "RPBE": -6.335}, {"member": "O", "note": "Its own record lists a doubt, and the adatom is only metastable on the surface. A rearranged structure has an adsorption energy of -11.14 eV in r²SCAN+rVV10.", "r²SCAN+rVV10": -4.795, "RPBE": -4.438}, {"member": "S", "note": "Its own record lists a doubt.", "r²SCAN+rVV10": -6.611, "PBEsol": -7.142, "RPBE": -6.206}, {"member": "Cl", "note": "Its own record lists a doubt, and the adatom is only metastable on the surface. A rearranged structure has an adsorption energy of -10.37 eV in PBEsol. In PBEsol and RPBE its slab has a lower, reconstructed top layer, from which any adsorption energy counts.", "PBEsol": -6.029, "r²SCAN+rVV10": -5.361, "RPBE": -5.28}, {"member": "I", "note": "Its own record lists a doubt.", "PBEsol": -7.987, "r²SCAN+rVV10": -7.335}], "agreement": {"margin": 0.02, "all methods": {"on_each_member's_sign": {"agree": 7, "disagree": 0}, "on_each_pair's_order": {"agree": 19, "disagree": 0, "too_close_to_tell": 1}}, "PBEsol against r²SCAN+rVV10": {"on_each_member's_sign": {"agree": 6, "disagree": 0}, "on_each_pair's_order": {"agree": 14, "disagree": 0, "too_close_to_tell": 1}, "mean_difference": -0.66, "mean_absolute_difference_as_percent_of_the_mean_size": 10.2, "mean_absolute_difference_in_changes_between_members_as_percent_of_their_mean_size": 16.7}, "RPBE against r²SCAN+rVV10": {"on_each_member's_sign": {"agree": 6, "disagree": 0}, "on_each_pair's_order": {"agree": 15, "disagree": 0}, "mean_difference": 0.417, "mean_absolute_difference_as_percent_of_the_mean_size": 6.9, "mean_absolute_difference_in_changes_between_members_as_percent_of_their_mean_size": 23.1}}}]}